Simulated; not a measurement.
{"formula": "Pd2Sn4Sb", "space_group": "R-3m", "property": "relaxed structure and formation energy", "method": {"name": "r²SCAN", "program": "dft", "known_error": "On alloys and other crystals with few anions or none in our tests, it missed measured formation enthalpies by 0.05 eV per atom and volumes by 1.5% on average. Its competing phases and elements may have used any of our builds. Put on one zero, their energies agreed within 0.13 meV per atom in nine of ten, but about one magnetic run in fifty ended in another state."}, "notes": ["A learned potential took the relaxation's first steps, and DFT finished it. No distortion of lower symmetry was looked for, except any that an order of spins or orbitals brings, so the crystal may be unstable against one.", "The values with spin–orbit coupling rest on a further run, with no atom moved. All the others leave it out.", "The hull is built from a list of measured and predicted phases of these elements, in the same method. Most of those were relaxed by a learned potential and then loosely by DFT, which in a few left the potential's cell as it was.", "In our tests the cohesive energies of 22 transition metals missed by 0.4 eV per atom on average, and a compound carries its elements' errors in proportion.", "The states at the Fermi level are averaged over about 0.1 eV.", "A label such as Sn1 counts that element's sites, in the structure's order.", "The formation energy is relative to fcc Pd (ferromagnetic in r²SCAN, unlike the real metal; the moments lower that metal by about 10 meV per Pd atom), grey Sn and rhombohedral Sb.", "Our list of phases has no other structure of this formula, so none was compared.", "r²SCAN puts grey tin, the reference for Sn, about 0.1 eV per atom too far below white tin, the metal (against the real difference in Mehl et al., arXiv:2010.07168). So a metal's formation energy can be about 0.1 eV too high for each Sn atom, as our fit to measured intermetallics also finds, with a wide scatter. That changes its energy above the hull only where elemental Sn is a competing phase."], "values": {"formation_energy_eV_per_atom": -0.217, "energy_above_hull_meV_per_atom": 77, "cohesive_energy_eV_per_atom": 3.62, "band_gap_eV": 0.0, "states_at_fermi_level_per_eV_per_atom": 0.48, "unenhanced_sommerfeld_coefficient_mJ_per_K2_per_mol_of_atoms": 1.14, "density_g_per_cm3": 7.96, "volume_Å3_per_atom": 24.12, "magnetic_order": "none", "formation_energy_with_spin_orbit_eV_per_atom": -0.211, "band_gap_with_spin_orbit_eV": 0.0, "states_at_fermi_level_with_spin_orbit_per_eV_per_atom": 0.48, "dimensions_of_bonding": 3, "is_polar": false, "nearest_neighbours_Å": {"Pd–Sn": 2.75, "Pd–Sb": 2.95}, "neighbours": {"Pd": "7 Sn (3 at 2.75, 1 at 2.76 and 3 at 2.87 Å) and 1 Sb at 2.95 Å", "Sn1": "4 Pd (3 at 2.75 and 1 at 2.76 Å) and 6 Sn (3 at 3.23 and 3 at 3.32 Å)", "Sn2": "3 Pd at 2.87 Å, 3 Sb at 3.15 Å and 3 Sn at 3.32 Å", "Sb": "2 Pd at 2.95 Å and 6 Sn at 3.15 Å"}, "lowest_mixture_of_other_formulas": [{"formula": "PdSn2", "space_group": "Fm-3m", "share_of_atoms": 0.643, "formation_energy_eV_per_atom": -0.338, "structure_is_by_analogy": true}, {"formula": "PdSnSb", "space_group": "P2_1/c", "share_of_atoms": 0.214, "formation_energy_eV_per_atom": -0.347, "structure_is_by_analogy": true}, {"formula": "SnSb", "space_group": "C2/m", "share_of_atoms": 0.143, "formation_energy_eV_per_atom": -0.019, "structure_is_by_analogy": true}], "energy_above_that_mixture_meV_per_atom": 77}, "structure": {"cell": {"a": 4.524, "c": 28.577}, "sites": [["Pd", "6c", 0, 0, 0.1031], ["Sn", "6c", 0, 0, 0.1998], ["Sn", "6c", 0, 0, 0.3952], ["Sb", "3a", 0, 0, 0]], "relaxed_in": "r²SCAN", "before_relaxation": {"source": "a calculated one from the Alexandria database", "space_group": "R-3m", "cell": {"a": 4.583, "c": 28.6}, "sites": [["Pd", "6c", 0, 0, 0.1024], ["Sn", "6c", 0, 0, 0.2002], ["Sn", "6c", 0, 0, 0.395], ["Sb", "3a", 0, 0, 0]]}}, "notes_on_the_results": {"notes": ["The PdSn₂ in the mixture lies 7 meV per atom below a measured form, which is in space group I4_1/acd (COD 1536200).", "No moments survive from a start with parallel spins."]}, "run_times": {"relaxation_and_ground_state": ["The learned potential PET-MAD, first guess at the structure, which DFT may not use (7 atoms): 10 s on 4 vCPUs (AMD EPYC).", "r²SCAN single point, 4 runs (7 atoms): from 8 s (50 k-points, spin-polarised) to 16 s (242 k-points, spin-polarised, light settings) on 4 vCPUs, summing to 48 s.", "r²SCAN relaxation, 2 runs (7 atoms, 5 steps): 9 s (578 k-points) and 10 s (338 k-points) on 16 vCPUs (AMD EPYC).", "r²SCAN single point with band energies (7 atoms, 338 k-points, bands at 156 k-points): 9 s on 16 vCPUs (AMD EPYC).", "r²SCAN single point with density of states (7 atoms, 121 k-points, 968-point k-mesh for the density of states): 16 s on 4 vCPUs (Intel Xeon).", "r²SCAN+SOC single point with density of states (7 atoms, 121 k-points, 968-point k-mesh for the density of states): 19 s on 16 vCPUs (AMD EPYC).", "Together these used 17 vCPU-minutes."]}}